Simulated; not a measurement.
{"formula": "La5Mo2O12", "space_group": "P1", "property": "band gap", "method": {"name": "HSE06, without phonons or spin–orbit coupling", "program": "dft", "known_error": "In our one test on a magnet of a 4d or 5d metal HSE06's gap was about 2 eV wider than the measured one, and in 44 magnetic insulators of 3d metals it missed by 0.7 eV on average."}, "notes": ["Those differ slightly, which adds to the error of any difference between the runs, and can by itself fail a check.", "Whether the gap is direct is judged in the zone of the magnetic cell, which is twice as large as the crystal's primitive cell and folds its bands.", "An atomic sphere holds only a third to three quarters of a 4d or 5d ion's spin.", "The remaining notes are on the crystal's structure and ground state.", "The gap in r²SCAN+U may be too narrow, but a U on Mo or W can also open a gap in a crystal that is really a metal.", "r²SCAN+U can choose the wrong magnetic order, or give one to a crystal that really has none.", "With a U, an order of the d orbitals can distort a crystal far more than it really does."], "caution": "Some of these results are doubtful; see the notes after them.", "structure": {"cell": {"a": 6.127, "b": 7.141, "c": 7.823, "alpha": 105.71, "beta": 90.06, "gamma": 115.33}, "sites": [["La", "1a", 0, 0, 0], ["La", "1a", 0.0043, 0.9998, 0.5273], ["La", "1a", 0.3819, 0.7656, 0.7167], ["La", "1a", 0.388, 0.7633, 0.1893], ["La", "1a", 0.6922, 0.3826, 0.8552], ["Mo", "1a", 0.4666, 0.3814, 0.359], ["Mo", "1a", 0.9382, 0.3821, 0.3531], ["O", "1a", 0.1005, 0.6964, 0.9384], ["O", "1a", 0.1214, 0.7045, 0.4385], ["O", "1a", 0.2001, 0.3802, 0.525], ["O", "1a", 0.2096, 0.3842, 0.1835], ["O", "1a", 0.2857, 0.0764, 0.2803], ["O", "1a", 0.2895, 0.0734, 0.7811], ["O", "1a", 0.5914, 0.6868, 0.4321], ["O", "1a", 0.5987, 0.6924, 0.9354], ["O", "1a", 0.6912, 0.3846, 0.541], ["O", "1a", 0.6982, 0.3781, 0.1764], ["O", "1a", 0.7858, 0.0676, 0.7757], ["O", "1a", 0.7995, 0.0592, 0.2827]], "relaxed_in": "r²SCAN+U (U = 2.7 eV on Mo)", "starting_structure": "a calculated one from the Alexandria database"}, "values": {"band_gap_eV": 1.7, "gap_type": "indirect", "least_direct_gap_eV": 1.82, "sizes_of_the_largest_moments_within_atomic_spheres_μB": {"Mo": 0.97}}, "ground_state": {"method": "r²SCAN+U", "program": "dft", "energy_above_hull_meV_per_atom": 0, "band_gap_eV": 1.41, "magnetic_order": "antiferromagnetic"}, "notes_on_the_results": {"notes": ["HSE06 can hold up moments and open a false gap in a compound of a 4d or 5d metal that is really a metal, as many ruthenates and molybdates are.", "The remaining notes are on the crystal's structure and ground state.", "The crystal's structure is within 0.1 Å of space group C2.", "The crystal's relaxation began in space group C2/m with 19 atoms in the primitive cell, and didn't keep that symmetry.", "A U works against bonds between atoms of Mo or W, and favours moments in their place: in our tests with r²SCAN, it removed the pairs of MoO₂'s measured structure, and took the real La₂Mo₂O₇ from 9 to 67 meV per atom above the hull. Here such atoms have moments and lie near enough to bond, so those moments, the structure and any gap may be false, and the crystal may seem more stable than it is."]}, "run_times": {"this_property": ["HSE06 single point with band energies (38 atoms, 18 k-points, bands at 3 k-points, spin-polarised): 2.3 min on 32 vCPUs (AMD EPYC).", "PBEsol+U single point, 2 runs (38 atoms, 4 k-points, spin-polarised): 17 s each on 4 vCPUs (AMD EPYC).", "PBEsol+U search for the lowest filling of the orbitals (38 atoms, 4 k-points, spin-polarised, light settings): 2.9 min on 4 vCPUs (AMD EPYC).", "HSE06 single point with band energies (38 atoms, 18 k-points, bands at 3 k-points, spin-polarised): 15 min on 32 vCPUs (AMD EPYC).", "Together these used 9.3 vCPU-hours."]}}